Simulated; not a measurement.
{"formula": "Zr2TiAgN", "space_group": "P4/mmm", "property": "Bader charges", "method": {"name": "r²SCAN, with Bader's analysis of the density", "program": "our DFT code", "known_error": "In our tests on over 100 crystals, our DFT code's and VASP's mean charges of an element differed by 0.01 e in the median, and by about 0.3 e at most, in perchlorates, where our DFT code's match a calculation with all the electrons."}, "notes": ["A Bader charge is not an oxidation state: in a salt it's usually smaller, and in an alloy it also counts how the atoms share the space.", "Our own script averages the atoms' charges, and gives any maximum of the density on a bond between two like atoms of a non-metal or metalloid to those atoms.", "Electrons between the atoms, as in an electride, count as an atom's unless the density has a maximum there.", "The remaining notes are on the crystal's structure and ground state.", "r²SCAN can give a metal moments that are too large, or that the real one lacks, and can choose the wrong order."], "values": {"mean_charges_e": {"Zr": 1.44, "Ti": 1.1, "Ag": -1.88, "N": -2.1}, "mean_basin_volumes_Å3": {"Zr": 15.3, "Ti": 12.8, "Ag": 27.4, "N": 12.3}}, "structure": {"cell": {"a": 4.5, "c": 4.102}, "sites": [["Zr", "2e", 0, 0.5, 0.5], ["Ti", "1a", 0, 0, 0], ["Ag", "1c", 0.5, 0.5, 0], ["N", "1b", 0, 0, 0.5]], "relaxed_in": "r²SCAN", "starting_structure": "a calculated one from the Alexandria database"}, "ground_state": {"method": "r²SCAN", "program": "our DFT code", "energy_above_hull_meV_per_atom": 52, "magnetic_order": "antiferromagnetic"}, "run_times": {"this_property": ["Our DFT code, r²SCAN single point with Bader charges (10 atoms, 512 k-points, spin-polarised): 23 s on 16 vCPUs (AMD EPYC)."]}}